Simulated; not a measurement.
{"formula": "BaEr2CoO5", "space_group": "Immm", "property": "band gap", "method": {"name": "HSE06, without phonons or spin–orbit coupling", "program": "our DFT code", "known_error": "In our tests on 44 magnetic insulators of 3d metals, HSE06 missed the measured gap, mostly an edge of absorption, by 0.7 eV on average, and was usually too wide."}, "notes": ["Whether the gap is direct is judged in the zone of the magnetic cell, which is twice as large as the crystal's primitive cell and folds its bands.", "Real 4f levels can lie within the gap, and absorb light below it.", "Excitations within a partly filled d shell can absorb light far below this gap.", "The remaining notes are on the crystal's structure and ground state.", "A real form can lie above another if it is made at high pressure or temperature. DFT can also misrank two forms, as r²SCAN puts rutile above anatase, and hcp Co above bcc.", "Er is calculated as trivalent, with its 4f electrons held in the core, so their moment and levels are left out. Its PAW file is pslibrary's, regenerated with an added f projector that was set by agreement with VASP.", "r²SCAN+U can choose the wrong magnetic order, or give one to a crystal that really has none."], "structure": {"cell": {"a": 3.73, "b": 5.725, "c": 11.378}, "sites": [["Ba", "2a", 0, 0, 0], ["Er", "4j", 0.5, 0, 0.2963], ["Co", "2c", 0.5, 0.5, 0], ["O", "2d", 0.5, 0, 0.5], ["O", "8l", 0, 0.2405, 0.3478]], "relaxed_in": "r²SCAN+U (U = 2.3 eV on Co)", "starting_structure": "a measured one from the Crystallography Open Database"}, "values": {"band_gap_eV": 3.22, "gap_type": "direct", "least_direct_gap_eV": 3.22, "sizes_of_the_largest_moments_within_atomic_spheres_μB": {"Co": 2.46}}, "ground_state": {"method": "r²SCAN+U", "program": "our DFT code", "energy_above_hull_meV_per_atom": 17, "band_gap_eV": 2.42, "magnetic_order_without_4f_moments": "antiferromagnetic"}, "notes_on_the_results": {"notes": ["The remaining notes are on the crystal's structure and ground state.", "The crystal lies 17 meV per atom above another structure of this formula, a measured one (COD 2002618) in space group Pnma."]}, "run_times": {"this_property": ["Our DFT code, HSE06 single point with band energies (18 atoms, 30 k-points, bands at 4 k-points, spin-polarised): 4.6 min on 16 vCPUs (AMD EPYC)."]}}